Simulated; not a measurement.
{"formula": "LiCrP2S7", "space_group": "C2", "property": "effective masses", "method": {"name": "r²SCAN+rVV10 without spin–orbit coupling or phonons, as the bare bands' conductivity masses, averaged over each edge's carriers at 300 K", "program": "The DFT code and BoltzTraP2 26.3.1"}, "notes": ["A carrier's mass is the harmonic mean over directions.", "The distance to the next band is the least at one k-point, among the states within 0.1 eV of the edge.", "The moments are held in their order, which a real crystal may have lost at 300 K. Another order, even of nearly the same energy, can halve or double a heavy mass.", "Values are capped at 50 mₑ. A heavier mass is only rough, and the interpolation's noise can make it far too light.", "The remaining notes are on the crystal's structure and ground state.", "Without a U, the gap in r²SCAN+rVV10 of a compound with moments on an open d shell can be several times too narrow.", "r²SCAN+rVV10 can choose the wrong magnetic order, or give one to a crystal that really has none."], "caution": "Some of these results are doubtful; see the notes after them.", "values": {"electron_mass_mₑ": 5.5, "electron_masses_by_direction_mₑ": {"along b": 1.9, "along a": 41, "normal to the ab plane": "over 50"}, "electron_density_of_states_mass_mₑ": 9.5, "effective_density_of_conduction_states_at_300_K_per_cm3": 7.3e+20, "distance_to_the_next_conduction_band_of_its_spin_eV": 0.07, "hole_mass_mₑ": 4.1, "hole_masses_by_direction_mₑ": {"along a": 2.2, "along b": 3.9, "normal to the ab plane": "over 50"}, "hole_density_of_states_mass_mₑ": 6.1, "effective_density_of_valence_states_at_300_K_per_cm3": 3.8e+20, "distance_to_the_next_valence_band_of_its_spin_eV": 0.06}, "structure": {"cell": {"a": 8.608, "b": 9.526, "c": 7.935, "beta": 121.54}, "sites": [["Li", "2a", 0, 0, 0], ["Cr", "2b", 0, 0.7129, 0.5], ["P", "4c", 0.1606, 0.0716, 0.4354], ["S", "2b", 0, 0.204, 0.5], ["S", "4c", 0.0257, 0.8933, 0.2937], ["S", "4c", 0.0837, 0.5455, 0.3333], ["S", "4c", 0.1862, 0.1955, 0.2419]], "relaxed_in": "r²SCAN+rVV10", "starting_structure": "a calculated one from the Alexandria database"}, "ground_state": {"method": "r²SCAN+rVV10", "program": "dft", "energy_above_hull_meV_per_atom": 62, "magnetic_order": "antiferromagnetic"}, "notes_on_the_results": {"notes": ["Electrons: 1.95 mₑ along b, 41.0 along a and 250 normal to the ab plane, with a harmonic mean of 5.54. Their density-of-states mass, with all bands and valleys, is 9.49 mₑ. At the edge's own wavevector, the next band of its spin lies 0.29 eV higher. Among the states within 0.1 eV of the edge, that vertical distance falls to about 0.07 eV.", "Holes: 2.16 mₑ along a, 3.90 along b and 160 normal to the ab plane, with a harmonic mean of 4.13. Their density-of-states mass, with all bands and valleys, is 6.11 mₑ. At the edge's own wavevector, the next band of its spin lies 0.22 eV lower. Among the states within 0.1 eV of the edge, that vertical distance falls to about 0.06 eV.", "The magnetic cell is twice as large as the crystal's primitive cell. That folds the bands, so the next band can be the same one, brought from another wavevector."], "on_the_method": {"known_error": "We have no test on magnets or on bands as narrow as its electrons' and holes', whose masses depend strongly on the functional, and whose real carriers often hop as small polarons."}}, "run_times": {"this_property": ["r²SCAN+rVV10 single point with band energies, 6 runs (22 atoms, 72 k-points, spin-polarised): from 27 s (bands at 30 k-points) to 4.2 min (bands at 320 k-points) on 16 vCPUs, summing to 12 min.", "BoltzTraP2, band interpolation and Boltzmann transport (22 atoms, 16 bands, 471 irreducible k-points): 6 s on 4 vCPUs (AMD EPYC).", "Together these used 3.2 vCPU-hours."]}}